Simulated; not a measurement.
{"formula": "CsCe(CO3)2", "space_group": "C2/c", "property": "magnetic ground state among collinear orders", "method": {"name": "r²SCAN+U (U = 1 eV on Ce)", "program": "dft", "known_error": "On oxides and halides of Ce and uranium we have tested it on only two measured magnets, which are too few to give its error."}, "notes": ["The moments are spins alone, and a site's is that within a sphere whose radius is about 0.4 of its atom's shortest bond.", "The electrons with a U may settle in several states, and this is the lowest that a search found in this cell. The moment on Ce is the spin alone, without the orbital moment, which opposes the spin and is usually larger.", "In our tests on UO₂, CeO₂ and CeF₃, the gap in r²SCAN+U was about 1 to 3 eV too narrow (against the measured gaps in Chen and Kaltsoyannis, J. Phys. Chem. C 126, 11426, 2022; Lukens et al., Chemical Science, 2023; and Itoh et al., Journal of Luminescence, 2009)."], "caution": "Some of these results are doubtful; see the notes after them.", "values": {"magnetic_order": "ferromagnetic", "kind_of_order_is_decided_in_this_method": false, "net_moment_μB_per_formula_unit": 1.0, "magnetisation_T": 0.075, "site_moments_μB": {"Ce": 0.95}}, "structure": {"cell": {"a": 9.268, "b": 9.67, "c": 7.472, "beta": 111.61}, "sites": [["Cs", "4e", 0, 0.1066, 0.25], ["Ce", "4e", 0, 0.6043, 0.25], ["C", "8f", 0.2227, 0.3799, 0.2456], ["O", "8f", 0.0885, 0.3821, 0.1037], ["O", "8f", 0.1768, 0.2129, 0.7424], ["O", "8f", 0.2477, 0.4749, 0.3733]], "relaxed_in": "r²SCAN+U (U = 1 eV on Ce)", "starting_structure": "a calculated one from the Alexandria database"}, "ground_state": {"method": "r²SCAN+U", "program": "dft", "energy_above_hull_meV_per_atom": 0}, "notes_on_the_results": {"notes": ["The lowest orders that were compared lie within 1 meV per magnetic atom of each other, so in this method the crystal would order only below about 10 K, if at all, unless other pairs of spins couple more strongly.", "The magnetic order is undecided, since the lowest states are too close to rank with confidence. One of them has opposed spins and no net moment, and the values are for another.", "This is the lowest state found from 11 collinear starts. With the full k-points, and relaxed only where that promised a gain, the best other state, in which the share of Ce–Ce pairs that are opposed is all at 4.25 Å and all at 5.53 Å, lies within 0.1 meV per Ce of it."]}}